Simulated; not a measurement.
{"formula": "Pr2O3", "space_group": "P-3m1", "property": "the gap and the moments in a hybrid functional", "method": {"name": "a hybrid functional, starting from the crystal as relaxed in r²SCAN", "program": "dft", "settings": {"hybrid": "B3LYP"}, "run_in": "B3LYP", "as_run": ["The DFT code calculated the crystal as relaxed in r²SCAN, with no atom moved, in B3LYP, which has 20% exact exchange at every range, with parameters fitted to molecules."], "in_general": "Bands and any moments are made self-consistent in the hybrid from the ground state's magnetic order, with atoms held and without spin–orbit coupling. The less a crystal screens, the more exact exchange it needs. In our tests against 125 nonmagnetic solids' measured gaps, HSE06 was mostly nearer where PBE0 gave under 5 eV, which averaged 0.5 too wide. PBE0 was nearer above. Beyond 6.5 eV both fell short. The DFT code gives the levels and the moments, and our own scripts find the band edges among them.", "caveats": ["The 4f electrons of Pr are held in the core, so these bands lack their levels, some of which may really lie inside a gap.", "A structure of 1926 has it in P321. This is the accepted one, in P-3m1.", "Our PAW files hold the 4f electrons of Pr in the core, as those of a trivalent ion, so its 4f moments and levels are left out unless a method treats that shell by name."]}, "notes": ["The DFT code calculated the crystal as relaxed in r²SCAN, with no atom moved, in B3LYP, which has 20% exact exchange at every range, with parameters fitted to molecules.", "The 4f electrons of Pr are held in the core, so these bands lack their levels, some of which may really lie inside a gap."], "values": {"band_gap_by_B3LYP_in_eV": 5.59}, "structure": {"cell": {"a": 3.895, "c": 6.087}, "sites": [["Pr", "2d", "1/3", "2/3", 0.2475], ["O", "1a", 0, 0, 0], ["O", "2d", "1/3", "2/3", 0.6453]], "relaxed_in": "r²SCAN", "starting_structure": "a calculated one from the Materials Project"}, "notes_on_the_results": {"notes": ["Band gap (B3LYP): 5.59 eV, indirect, from Γ to K. The least direct gap is 5.95 eV, at K. r²SCAN's own gap is 4.17 eV, and its least direct gap is 4.50 eV."]}, "run_times": {"this_calculation": ["B3LYP single point with band energies (5 atoms, 75 k-points, bands at 8 k-points): 23 s on 16 vCPUs (Intel Xeon)."]}}